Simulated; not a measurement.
{"formula": "Zr3NiRu2", "space_group": "P4/mmm", "property": "magnetic moments under pressure", "method": {"name": "r²SCAN, from cells of slightly less and more volume with the shape and atoms relaxed, at 0 K", "program": "dft", "known_error": "In our tests of r²SCAN on three strongly magnetic metals, the net moment's fall with pressure was within 12% of the measured one in two of them, but three times too small in YFe₂, and in 29 crystals whose d ln m/d ln V was 1 or more, another meta-GGA found no magnetic order in half, and typically differed by a factor of two in the rest."}, "caution": "The crystal's structure or ground state is in some doubt; see the notes after the results.", "values": {"log_moment_slope_with_log_volume": 2.19, "hydrostatic_bulk_modulus_GPa": 172}, "structure": {"cell": {"a": 3.247, "c": 9.69}, "sites": [["Zr", "1a", 0, 0, 0], ["Zr", "2g", 0, 0, 0.3371], ["Ni", "1d", 0.5, 0.5, 0.5], ["Ru", "2h", 0.5, 0.5, 0.1689]], "relaxed_in": "r²SCAN", "starting_structure": "a calculated one from the Alexandria database"}, "ground_state": {"method": "r²SCAN", "program": "dft", "energy_above_hull_meV_per_atom": 57, "magnetic_order": "antiferromagnetic"}, "notes_on_the_results": {"notes": ["With 2% less and more volume (steps of 0.02 in ln V), and the shape and atoms relaxed, in the same magnetic order, the pressure changes by +3.57 and −3.30 GPa, which is a bulk modulus of 172 GPa. Each 1% of volume changes a by 0.32% and c by 0.36%.", "The integral of the spin density's size, which is 0.20 μB per atom, changes by −4.57% when squeezed and by +4.18% when stretched, so d ln m/d ln V is 2.19.", "The remaining notes are on the crystal's structure and ground state.", "Only some starts reach its moments, and DFT often gives such a metal moments that the real one lacks, so this one's may not be real."]}, "run_times": {"this_property": ["r²SCAN relaxation in a fixed cell, 5 runs (12 atoms, 512 k-points, spin-polarised): from 19 s (1 step) to 1.7 min (3 steps) on 16 vCPUs, summing to 4.1 min."]}}